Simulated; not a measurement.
{"formula": "Ca3Mg5Ag", "space_group": "P-62m", "property": "Bader charges", "method": {"name": "r²SCAN, with Bader's analysis of the density", "program": "our DFT code", "known_error": "In our tests on over 100 crystals, our DFT code's and VASP's mean charges of an element differed by 0.01 e in the median, and by about 0.3 e at most, in perchlorates, where our DFT code's match a calculation with all the electrons."}, "notes": ["Sites are numbered by element in the order of the structure's list, and are given only where an element's atoms differ by 0.05 e or more.", "A Bader charge is not an oxidation state: in a salt it's usually smaller, and in an alloy it also counts how the atoms share the space.", "Our own script averages the atoms' charges, and gives any maximum of the density on a bond between two like atoms of a non-metal or metalloid to those atoms.", "Electrons between the atoms, as in an electride, count as an atom's unless the density has a maximum there."], "values": {"mean_charges_e": {"Ca": 1.27, "Mg": -0.21, "Ag": -2.76}, "charges_of_unlike_sites_e": {"Mg1": -1.45, "Mg2": 0.62}, "mean_basin_volumes_Å3": {"Ca": 17.6, "Mg": 29.8, "Ag": 49.5}}, "structure": {"cell": {"a": 8.071, "c": 4.452}, "sites": [["Ca", "3f", 0.3976, 0, 0], ["Mg", "2d", "1/3", "2/3", 0.5], ["Mg", "3g", 0.7689, 0, 0.5], ["Ag", "1a", 0, 0, 0]], "relaxed_in": "r²SCAN", "starting_structure": "a calculated one from the Alexandria database"}, "ground_state": {"method": "r²SCAN", "program": "our DFT code", "energy_above_hull_meV_per_atom": 80, "magnetic_order": "none"}, "run_times": {"this_property": ["Our DFT code, r²SCAN single point with Bader charges (9 atoms, 396 k-points): 22 s on 4 vCPUs (Intel Xeon)."]}}